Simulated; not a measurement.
{"formula": "Na2MnGe2Se6", "space_group": "I4/mcm", "property": "band gap", "method": {"name": "HSE06, without phonons or spin–orbit coupling", "program": "dft", "known_error": "In our tests on eight chalcogenides of divalent manganese, HSE06 missed the measured gap by 0.3 eV on average, and was about 1 eV too narrow in the one oxide."}, "notes": ["Whether the gap is direct is judged in the zone of the magnetic cell, which is twice as large as the crystal's primitive cell and folds its bands.", "The remaining notes are on the crystal's structure and ground state.", "r²SCAN+rVV10 can choose the wrong magnetic order, or give one to a crystal that really has none."], "values": {"band_gap_eV": 2.34, "gap_type": "indirect", "least_direct_gap_eV": 2.39}, "structure": {"cell": {"a": 7.745, "c": 18.98}, "sites": [["Na", "8f", 0, 0, 0.1116], ["Mn", "4b", 0, 0.5, 0.25], ["Ge", "8g", 0, 0.5, 0.0848], ["Se", "8h", 0.1639, 0.6639, 0], ["Se", "16l", 0.1712, 0.6712, 0.3411]], "relaxed_in": "r²SCAN+rVV10", "starting_structure": "a measured one from the Crystallography Open Database"}, "measured": ["The measured optical gap is 1.93 eV, an indirect gap, at an unstated temperature, by UV-vis-NIR spectroscopy, taken here to be of the form with space group I4/mcm (Zhou et al., Journal of Materials Chemistry C, 2016).", "A measured optical gap includes the effect of vibrations, which usually narrow it, by as much as 1 eV in the widest gaps. The exciton's binding lowers it too, and only some calculations include that. It can lie above a calculated one where the gap is indirect or forbidden, or where it is read from a Tauc plot, which depends on the kind of transition that is assumed."], "ground_state": {"method": "r²SCAN+rVV10", "program": "dft", "energy_above_hull_meV_per_atom": 6, "band_gap_eV": 1.57, "magnetic_order": "antiferromagnetic"}, "run_times": {"this_property": ["HSE06 single point with band energies (44 atoms, 9 k-points, bands at 2 k-points, spin-polarised): 94 s on 32 vCPUs (AMD EPYC)."]}}